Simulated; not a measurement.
{"formula": "C5H8N4O3", "space_group": "P2_1", "property": "refractive index and optical absorption", "method": {"name": "r²SCAN+rVV10 by independent particles, moved to HSE06's gap, without excitons, local fields, phonons or spin–orbit coupling", "program": "dft", "known_error": "In our tests on three crystals of molecules or rare-gas atoms the refractive index was 6 to 9% too high, partly because their relaxed cells are denser than the measured ones."}, "notes": ["Local fields, which are strong in a molecule or a molecular ion, would lower the index most along its bonds, and can halve the birefringence, though they hardly changed a carbonate's.", "The onsets rest on HSE06's gap, which is too narrow in such crystals, and leave out excitons, which lower a real edge and so take back much of that error, or reverse it. In our two tests, that gap lay 0.3 and 0.4 eV above the measured edge of absorption.", "Coordinates of k are in the reciprocal axes of the conventional cell.", "The remaining notes are on the crystal's structure and ground state.", "In a crystal of molecules, the gap in r²SCAN+rVV10 was typically 35 to 45% narrower than by G₀W₀ in our tests."], "caution": "The crystal's structure or ground state is in some doubt; see the notes after the results.", "structure": {"cell": {"a": 3.525, "b": 9.967, "c": 10.132, "beta": 93.22}, "sites": [["C", "2a", -0.0106, 0, 0.3448], ["C", "2a", 0.0779, 0.1364, 0.3458], ["C", "2a", 0.1571, 0.6556, 0.8808], ["C", "2a", 0.1792, 0.4449, 0.7692], ["C", "2a", 0.2553, 0.5205, 0.8829], ["H", "2a", 0.0538, 0.9412, 0.4327], ["H", "2a", 0.0801, 0.8294, 0.9802], ["H", "2a", 0.0646, 0.3103, 0.2322], ["H", "2a", 0.2657, 0.7007, 0.0755], ["H", "2a", 0.2502, 0.3391, 0.7695], ["H", "2a", 0.3355, 0.1487, 0.5291], ["H", "2a", 0.3876, 0.4786, 0.9723], ["H", "2a", 0.3291, 0.2974, 0.4379], ["O", "2a", 0.1236, 0.4768, 0.1868], ["O", "2a", 0.3759, 0.6616, 0.2624], ["O", "2a", 0.4606, 0.4776, 0.3737], ["N", "2a", -0.0004, 0.2089, 0.2334], ["N", "2a", 0.2194, 0.7407, 0.9835], ["N", "2a", 0.2308, 0.2028, 0.4506], ["N", "2a", 0.3204, 0.539, 0.2745]], "relaxed_in": "r²SCAN+rVV10", "starting_structure": "a measured one from the Crystallography Open Database"}, "values": {"refractive_index_at_long_wavelengths": 1.76, "electronic_permittivity": 3.09, "refractive_index_at_589_nm": 1.81, "refractive_index_at_589_nm_by_polarisation": {"at 21° from a": 1.5, "along b": 1.88, "at 24° from c": 2.02}, "birefringence_at_long_wavelengths": 0.453, "birefringence_at_589_nm": 0.523, "abbe_number": 18, "onset_of_direct_absorption_at_1_per_μm_eV": 3.95, "onset_above_band_gap_eV": 0.48, "onset_of_direct_absorption_at_10_per_μm_eV": 3.98, "direct_absorption_at_589_nm_per_μm": 0, "efficiency_of_an_ideal_solar_cell_0.5_μm_thick_by_direct_absorption_percent": 0.0}, "ground_state": {"method": "r²SCAN+rVV10", "program": "dft", "energy_above_hull_meV_per_atom": 312, "magnetic_order": "none"}, "notes_on_the_results": {"notes": ["Every transition is moved up by 0.92 eV, which makes the least direct gap 3.95 eV, as in HSE06. The band gap in HSE06 is 3.47 eV, and without phonons nothing is absorbed between the two.", "The transition across r²SCAN+rVV10's least direct gap, at a point near k = (0.08, 0.11, −0.11), is weak: its Kane energy 2|p|²/m is 0.14 eV, as a mean over polarisations. That is summed over the 2 transitions within about 0.03 eV of the lowest. The first transition at that point whose mean Kane energy is 1 eV or more lies 0.45 eV higher. But absorption is strong just above that gap, so the transition across the least direct gap doesn't describe the edge.", "The polarisations' onsets lie close together: their spread, from where one reaches 1 per μm to where all do, is 0.01 eV.", "Up to 11 eV, the mean ε₂, smoothed by 0.1 eV, has peaks of 4.7 at 4.5 eV, 5.1 at 5.5 eV, 4.8 at 6.5 eV and 5.1 at 7.3 eV.", "The remaining notes are on the crystal's structure and ground state.", "The crystal's relaxation moved far from the starting structure.", "Its volume ends 8% smaller than in the measured structure from which it began. The calculation leaves out thermal and zero-point expansion."]}, "run_times": {"this_property": ["HSE06 single point with band energies (40 atoms, 45 k-points, bands at 8 k-points): 31 s on 16 vCPUs (AMD EPYC).", "r²SCAN+rVV10 single point with independent-particle optics (40 atoms, 48 k-points, 157 bands, k·p interpolation between the k-points): 23 s on 16 vCPUs (AMD EPYC).", "r²SCAN+rVV10 single point with independent-particle optics (40 atoms, 48 k-points, 1 k-point for the optics, 55 empty bands): 30 s on 16 vCPUs (AMD EPYC).", "Together these used 22 vCPU-minutes."]}}